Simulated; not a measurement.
{"formula": "Ni2PtBi6", "space_group": "P-31m", "property": "orbital make-up of the electronic states", "method": {"name": "r²SCAN+rVV10, with Löwdin's projections of the states", "program": "our DFT code", "known_error": "In our tests on 61 crystals, our DFT code and VASP agreed within 0.05 eV on a centre and 1 point on a share nine times in ten, but another choice of orbitals often changes a share by 10 to 60% of itself, and typically moves a centre by 0.1 eV, or by 0.3 for an early metal's d and 0.7 for a metal's p."}, "notes": ["Our DFT code projects the states on free atoms' orbitals, made orthogonal by Löwdin's method, and our own script averages over energy, so counts and shares are approximate.", "A shell's centre is the mean energy of the middle 80% of its filled states, over all its element's atoms, and its marks are the means around their 10% and 90% points. Its count includes its share of the bonds, so a formally empty shell has one too.", "Energies are from the Fermi level, and states are counted down to −12 eV, or −17 for Bi 6s and Bi 6p. A shell may have gaps between its marks, so its centre is a mean and needn't be a level. Weight in a distant band can pull a mark far out, and the centre too.", "Densities of states are of both spins, and are converged to about 5%, except beside narrow peaks and in dips. Those at the Fermi level are averaged over about 0.1 eV, so beside a steep edge they take in its tail.", "The rest of the states lies in shells that aren't named, such as most elements' outer s, or in no orbital, as between the atoms. Most metals' empty p shells aren't projected on, so their neighbours' counts and shares take in part of that weight.", "These states are calculated without spin–orbit coupling, which would split Bi 6p and Pt 5d."], "structure": {"cell": {"a": 6.879, "c": 5.401}, "sites": [["Ni", "2c", "1/3", "2/3", 0], ["Pt", "1b", 0, 0, 0.5], ["Bi", "6k", 0.357, 0, 0.2583]], "relaxed_in": "r²SCAN+rVV10", "starting_structure": "a calculated one from the Alexandria database"}, "values": {"filled_shells": {"Ni 3d": {"electrons_per_atom": 8.9, "centre_eV": -2.07, "lower_mark_eV": -3.1, "upper_mark_eV": -1.1}, "Pt 5d": {"electrons_per_atom": 9.0, "centre_eV": -3.5, "lower_mark_eV": -4.9, "upper_mark_eV": -2.1}, "Bi 6s": {"electrons_per_atom": 1.8, "centre_eV": -10.98, "lower_mark_eV": -12.5, "upper_mark_eV": -6.3}, "Bi 6p": {"electrons_per_atom": 3.2, "centre_eV": -2.97, "lower_mark_eV": -6.4, "upper_mark_eV": -0.6}}, "states_at_the_fermi_level_per_eV_per_atom": 0.42, "mean_states_per_eV_per_atom_in_ranges_from_the_fermi_level": {"−1.5 to 0 eV": 0.68, "−0.3 to 0 eV": 0.56, "0 to 0.3 eV": 0.34, "0 to 1.5 eV": 0.39}, "shares_at_the_fermi_level_percent": {"Bi 6p": 64, "Ni 3d": 20, "Bi 6s": 7, "Pt 5d": 5, "the rest": 5}, "states_at_the_fermi_level_per_eV_per_atom_of_its_element": {"Ni 3d": 0.38, "Pt 5d": 0.18, "Bi 6s": 0.043, "Bi 6p": 0.4}}, "ground_state": {"method": "r²SCAN+rVV10", "program": "our DFT code", "energy_above_hull_meV_per_atom": 25, "magnetic_order": "none"}, "notes_on_the_results": {"notes": ["Within 1.5 eV of the Fermi level the density of states, per eV and atom and averaged over about 0.1 eV, is highest (1.16) at the lower end of that range. Within 1.5 eV of the Fermi level it is lowest (0.32) at +0.15 eV."]}, "run_times": {"this_property": ["Our DFT code, r²SCAN+rVV10 single point with density of states (9 atoms, 252 k-points, 1,452-point k-mesh for the density of states): 22 s on 16 vCPUs (AMD EPYC)."]}}